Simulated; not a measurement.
{"formula": "AgTaO(SeO3)2", "space_group": "Cmcm", "property": "band gap under pressure", "method": {"name": "r²SCAN+rVV10, from cells of slightly less and more volume with the shape and atoms relaxed, at 0 K", "program": "dft", "known_error": "In our tests of r²SCAN on nine mostly stiff crystals without moments, the gap's dE/d ln V was on average 1.0 eV from the measured one and its dE/dP 7 meV per GPa, though a soft crystal's error per GPa can be many times that."}, "notes": ["Its molecules, chains or layers are only weakly bound to one another, so the modulus, and any slope per GPa, is rough.", "The slopes leave out spin–orbit coupling, which can change them.", "The remaining notes are on the crystal's structure and ground state.", "r²SCAN+rVV10 puts Cu's and Ag's filled d levels too high, so such a compound's gap is typically 0.8 to 1.5 eV too narrow, and can close.", "With spin–orbit coupling a gap in r²SCAN+rVV10 is usually too narrow, so it needn't be nearer the real one than the gap without."], "values": {"gap_slope_with_pressure_meV_per_GPa": -38.1, "gap_slope_with_log_volume_eV": 1.8, "least_direct_gap_slope_with_log_volume_eV": 1.8, "hydrostatic_bulk_modulus_GPa": 47.1}, "structure": {"cell": {"a": 10.675, "b": 7.766, "c": 7.28}, "sites": [["Ag", "4a", 0, 0, 0], ["Ta", "4b", 0, 0.5, 0], ["Se", "8g", 0.2128, 0.2368, 0.25], ["O", "4c", 0, 0.5838, 0.25], ["O", "8g", 0.1469, 0.0425, 0.25], ["O", "16h", 0.1317, 0.3291, 0.0656]], "relaxed_in": "r²SCAN+rVV10", "starting_structure": "a measured one from the Crystallography Open Database"}, "ground_state": {"method": "r²SCAN+rVV10", "program": "dft", "energy_above_hull_meV_per_atom": 0, "band_gap_eV": 2.51, "band_gap_with_spin_orbit_eV": 2.4, "magnetic_order": "none"}, "notes_on_the_results": {"notes": ["With 2% less and more volume (steps of 0.02 in ln V), and the shape and atoms relaxed, the pressure changes by +1.02 and −0.86 GPa, which is a bulk modulus of 47.1 GPa. Each 1% of volume changes a by 0.45%, b by 0.44% and c by 0.12%.", "The r²SCAN+rVV10 gap changes by −37 meV when squeezed and by +35 meV when stretched, so dE/d ln V is 1.80 eV and dE/dP is −38.1 meV per GPa.", "The gap stays direct, so the least direct gap has nearly the same slope."]}, "run_times": {"this_property": ["r²SCAN+rVV10 relaxation in a fixed cell, 8 runs (22 atoms, 128 k-points): from 10 s (1 step) to 29 s (5 steps) on 16 vCPUs (AMD EPYC), summing to 2.6 min.", "r²SCAN+rVV10 single point with band energies, 3 runs (22 atoms, 36 k-points, bands at 36 k-points): 9 to 10 s each on 16 vCPUs (AMD EPYC), summing to 29 s.", "Together these used 49 vCPU-minutes."]}}